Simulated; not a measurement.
{"formula": "BaSc2S4", "space_group": "Pnma", "property": "band gap", "method": {"name": "HSE06, without phonons or spin–orbit coupling, but for the values that name the coupling", "program": "dft", "known_error": "In our tests on 150 semiconductors to which it gave 1 to 4 eV, HSE06 missed the measured gap by 0.3 eV on average, and was up to about 1 eV too narrow in ionic ones."}, "structure": {"cell": {"a": 11.963, "b": 3.841, "c": 13.92}, "sites": [["Ba", "4c", 0.2404, 0.25, 0.1651], ["Sc", "4c", 0.0626, 0.25, 0.3929], ["Sc", "4c", 0.0776, 0.25, 0.9002], ["S", "4c", 0.0794, 0.25, 0.5746], ["S", "4c", 0.295, 0.25, 0.8503], ["S", "4c", 0.3824, 0.25, 0.5221], ["S", "4c", 0.475, 0.25, 0.2836]], "relaxed_in": "r²SCAN", "starting_structure": "a calculated one from the Alexandria database"}, "values": {"band_gap_eV": 2.26, "gap_type": "direct", "valence_top_at": "Γ", "conduction_bottom_at": "Γ", "least_direct_gap_eV": 2.26, "band_gap_with_spin_orbit_eV": 2.24}, "ground_state": {"method": "r²SCAN", "program": "dft", "energy_above_hull_meV_per_atom": 0, "band_gap_eV": 1.67, "magnetic_order": "none"}, "notes_on_the_results": {"notes": ["The gap with spin–orbit coupling is HSE06's, less the 0.02 eV that the coupling takes from the gap in r²SCAN on this structure."]}, "run_times": {"this_property": ["HSE06 single point with band energies (28 atoms, 24 k-points, bands at 4 k-points): 46 s on 32 vCPUs (AMD EPYC).", "r²SCAN+SOC single point with band energies (28 atoms, 20 k-points, with a search for the band edges over many further k-points): 38 s on 16 vCPUs (AMD EPYC).", "Together these used 35 vCPU-minutes.", "Of these, the runs added for a study of the band edges with spin–orbit coupling (methods run: r²SCAN+SOC) used 10 vCPU-minutes.", "A calculation may also rest on runs that weren't added for it."]}}